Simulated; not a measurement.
{"material": "amorphous SiO₂/largely crystalline HfO₂ with an oxide layer of 50% Ge and 50% In", "family": "dipole layers between amorphous silica and largely crystalline hafnia", "design": {"dopant": "In", "codopant": "Ge", "share": 50}, "added_cations_1e14_per_cm2": {"Ge": 3.63, "In": 3.63}, "method": "Learned potentials made this structure. NEP89 quenched the two films, and PET-MAD relaxed them, and then, with every mass set to 25 u, melted the middle of the stack at 5000 K, held it at 3200 K for 4.5 ps, cooled it to 1400 K in 9 ps and then to 100 K, and relaxed it. r²SCAN at 500 eV (PAW, Γ point, dipole correction) then relaxed it for up to 12 steps, towards 0.12 eV/Å. Atoms tagged 0 stayed where the potentials put them, and those tagged 2 moved as one body. The undoped stacks' and crystalline oxides' values were calculated beforehand in the DFT code, with the same PAW files. A threshold shift is the vacuum step of a blank, which is the same stack with a layer of HfO₂, less this stack's.", "check_against_measurements": "This method missed its check: for six elements, differences between mean shifts were 0.32 V off, where 0.25 was allowed and predicting no change gives 0.44. That supports a large change's direction, and not its size. The other quantities are unchecked. No measured shift was compared for Ge. No measured shift was compared for In.", "limits": "There is no silicon channel, gate metal or fixed charge, and the layer was put at the interface by hand. The potentials have no explicit long-range electrostatics. PET-MAD's energies favour large dipoles more than r²SCAN's do, so it probably exaggerates differences between layers. The slab's free faces can set its gap. The melt's height is fixed by an assumed volume for each oxide, which the added thickness mostly repeats.", "note": "This is one small glass. Its step scatters from glass to glass by 0.6 to 1.2 V, depending on the layer, so only the mean of many is a prediction. A state's shares are as the DFT code divides it among the atoms, and another division would give other shares.", "zero_of_the_shifts": "The blank only adds HfO₂ to HfO₂, which should shift nothing, yet its vacuum step lies 0.26 ± 0.05 V from that of the stack with no layer, for an unknown cause. So the zero of these shifts is unsure by about that much, and those from the blank were mostly more negative than the measured ones. This layer's mean shift is negative from the blank and positive from the stack with no layer, so the calculation doesn't show which way it moves a threshold.", "threshold_shift_of_all_cells_V": {"mean": -0.031, "standard_error": 0.067, "cells": 126, "mean_from_the_stack_with_no_layer": 0.234}, "r2SCAN": {"vacuum_step_hafnia_less_silica_eV": -1.734, "slab_gap_eV": 3.591, "highest_filled_state_shares": {"O": 0.95, "Si": 0.02, "Hf": 0.02, "Ge": 0.0, "In": 0.01}, "lowest_empty_state_shares": {"O": 0.56, "Si": 0.03, "Hf": 0.06, "Ge": 0.08, "In": 0.27}, "threshold_shift_V": 0.107, "largest_force_left_eV_per_angstrom": 0.113, "dopants": {"Ge": {"effective_coordination_number": 4.24, "oxygen_bond_angstrom": 1.792, "share_of_its_oxygens_on_Si": 0.29, "share_of_its_oxygens_on_Hf": 0.53}, "In": {"effective_coordination_number": 4.44, "oxygen_bond_angstrom": 2.109, "share_of_its_oxygens_on_Si": 0.5, "share_of_its_oxygens_on_Hf": 0.31}}, "Si_O_Si_bridges": 43, "oxygens_on_one_Si": 11, "O_O_bonds": 0}, "structure_from_the_learned_potentials": {"cell_angstrom": [10.5, 10.5, 29.0], "elements": "O O O Si O Si Si Si O O O O O O Si O Si Si O O O O O O Si O Si O O Si Si Si O Si O O O Si Si O O O O O O O O Si O O O Si O Si O O O O O O Si O Si O Si O Si O Si O Si O O O O O O O Hf O O O O O O Hf Hf Hf O Hf O Hf O O Hf O O O O O O O O O O Hf O O Hf O O O O Hf O Hf Hf O O O O Hf O Hf O O Hf O O O Hf Hf O O Hf Hf Hf Hf O Hf Hf O O Hf O Ge O O Ge In O Ge O O O In O O In In O O O Ge O O", "tags": "1010001111111110011110001100010101011111001110111010111000000010011100001121121121221222111112221212112112221122111122222121122111112122222122211111111111111111111111", "positions_angstrom": [[4.322, 0.556, 11.746], [4.009, 0.845, 5.733], [3.39, 3.098, 10.201], [4.506, 9.771, 5.848], [3.148, 3.468, 6.2], [2.521, 4.906, 6.797], [6.13, 5.268, 13.958], [9.496, 2.913, 9.181], [0.601, 3.663, 12.013], [1.816, 7.166, 12.394], [10.474, 5.605, 13.902], [9.441, 10.052, 12.217], [2.614, 7.39, 9.823], [7.847, 7.915, 11.962], [9.012, 2.738, 14.753], [4.399, 2.02, 8.093], [7.486, 9.611, 6.039], [4.806, 2.956, 9.364], [1.743, 1.635, 11.375], [5.818, 2.009, 10.234], [7.008, 10.488, 11.623], [7.993, 0.663, 5.898], [10.472, 0.589, 6.282], [8.596, 8.468, 5.625], [5.67, 0.513, 10.828], [7.27, 6.062, 10.076], [9.773, 7.464, 6.181], [3.448, 8.718, 5.137], [9.188, 4.302, 8.31], [1.746, 3.308, 10.584], [3.411, 1.947, 6.796], [7.786, 6.317, 11.57], [0.634, 7.739, 5.291], [3.037, 5.813, 9.682], [2.069, 1.305, 7.454], [9.843, 1.491, 14.027], [2.211, 9.565, 11.455], [8.197, 9.39, 11.35], [1.754, 8.072, 11.023], [8.857, 2.596, 10.621], [2.666, 6.396, 6.089], [0.243, 10.16, 8.678], [8.612, 9.172, 9.787], [4.475, 5.838, 10.445], [4.633, 5.839, 14.021], [9.349, 5.873, 6.108], [5.572, 9.865, 9.711], [2.738, 0.482, 12.059], [0.272, 8.095, 10.377], [8.902, 1.745, 8.176], [5.685, 4.311, 8.94], [9.834, 4.478, 6.822], [6.744, 5.529, 12.493], [9.962, 4.644, 12.67], [1.856, 4.971, 10.375], [1.863, 9.152, 6.977], [10.144, 7.732, 7.758], [6.03, 9.548, 5.266], [9.42, 3.087, 6.016], [0.948, 4.583, 6.971], [9.185, 1.55, 6.576], [3.348, 5.159, 8.154], [5.782, 5.898, 9.48], [7.209, 9.273, 7.602], [2.166, 7.961, 5.863], [8.865, 3.683, 13.408], [10.043, 8.745, 9.084], [9.265, 5.655, 11.636], [1.078, 0.036, 7.338], [4.611, 9.432, 7.446], [5.838, 8.989, 8.4], [5.655, 7.423, 8.789], [9.771, 0.176, 16.264], [4.949, 4.001, 16.577], [1.744, 4.282, 23.811], [5.823, 4.461, 20.151], [3.7, 9.504, 18.304], [4.183, 0.773, 23.861], [0.459, 0.756, 17.695], [6.166, 1.655, 17.288], [1.779, 2.536, 21.854], [8.536, 4.447, 19.313], [1.743, 0.782, 23.807], [6.996, 7.777, 23.812], [3.028, 7.779, 19.922], [5.621, 4.276, 22.338], [0.373, 4.279, 22.335], [8.289, 6.025, 23.435], [0.667, 6.227, 18.08], [7.826, 0.365, 16.996], [6.282, 6.234, 18.075], [1.875, 6.016, 19.693], [8.96, 7.016, 17.012], [4.186, 4.275, 23.862], [5.62, 0.774, 22.339], [9.434, 0.778, 23.863], [3.494, 5.996, 18.139], [1.781, 9.527, 21.853], [2.016, 0.892, 16.464], [9.437, 4.277, 23.861], [7.698, 9.314, 15.522], [0.492, 7.516, 20.272], [9.752, 2.53, 22.045], [4.584, 1.467, 15.23], [0.593, 4.205, 20.269], [8.287, 9.525, 23.437], [9.757, 9.53, 22.048], [4.504, 2.525, 22.048], [7.234, 9.317, 19.804], [2.351, 3.272, 14.905], [7.031, 6.028, 21.852], [9.755, 6.028, 22.042], [3.879, 2.472, 18.563], [4.624, 4.363, 18.587], [5.82, 7.856, 20.109], [9.654, 2.85, 19.58], [8.286, 2.527, 23.438], [4.506, 9.524, 22.045], [7.032, 9.522, 21.854], [6.996, 4.279, 23.808], [1.745, 7.776, 23.805], [7.041, 7.496, 16.248], [1.782, 6.024, 21.849], [9.988, 7.939, 18.598], [1.024, 9.479, 18.634], [4.506, 6.025, 22.045], [0.37, 0.781, 22.338], [5.949, 0.522, 20.148], [0.377, 1.187, 20.189], [3.036, 0.61, 20.002], [4.808, 0.669, 18.559], [2.179, 2.533, 19.834], [9.437, 7.775, 23.858], [8.405, 7.578, 19.826], [0.373, 7.776, 22.333], [5.624, 7.774, 22.338], [3.037, 6.024, 23.434], [3.036, 2.526, 23.436], [4.186, 7.774, 23.862], [7.31, 5.851, 19.767], [3.037, 9.524, 23.436], [7.029, 2.525, 21.855], [6.993, 0.776, 23.808], [4.635, 7.679, 18.308], [0.225, 8.324, 14.612], [2.822, 1.613, 15.079], [6.335, 9.616, 17.986], [7.664, 1.958, 15.385], [1.09, 7.014, 13.961], [10.076, 1.641, 11.941], [7.144, 6.087, 14.954], [5.837, 2.628, 15.711], [0.634, 2.866, 9.442], [8.81, 9.675, 18.513], [0.863, 2.698, 18.284], [10.344, 5.507, 16.271], [1.833, 6.291, 15.416], [5.105, 7.804, 16.417], [3.432, 4.942, 15.327], [9.455, 9.867, 14.359], [6.133, 3.666, 14.285], [2.443, 0.599, 13.657], [8.949, 1.674, 18.165], [2.428, 9.444, 19.781], [3.088, 4.357, 19.972], [9.677, 3.614, 15.927]]}, "structure_after_r2SCAN": {"cell_angstrom": [10.5, 10.5, 29.0], "elements": "O O O Si O Si Si Si O O O O O O Si O Si Si O O O O O O Si O Si O O Si Si Si O Si O O O Si Si O O O O O O O O Si O O O Si O Si O O O O O O Si O Si O Si O Si O Si O Si O O O O O O O Hf O O O O O O Hf Hf Hf O Hf O Hf O O Hf O O O O O O O O O O Hf O O Hf O O O O Hf O Hf Hf O O O O Hf O Hf O O Hf O O O Hf Hf O O Hf Hf Hf Hf O Hf Hf O O Hf O Ge O O Ge In O Ge O O O In O O In In O O O Ge O O", "tags": "1010001111111110011110001100010101011111001110111010111000000010011100001121121121221222111112221212112112221122111122222121122111112122222122211111111111111111111111", "positions_angstrom": [[4.451, 0.564, 11.732], [4.009, 0.845, 5.733], [3.473, 3.133, 10.204], [4.506, 9.771, 5.848], [3.148, 3.468, 6.2], [2.521, 4.906, 6.797], [6.449, 5.1, 13.84], [9.532, 2.918, 9.162], [0.782, 3.648, 11.961], [2.066, 7.107, 12.248], [10.692, 5.64, 13.784], [9.577, 9.999, 12.119], [2.716, 7.414, 9.705], [7.968, 7.852, 11.941], [9.389, 2.649, 14.619], [4.399, 2.02, 8.093], [7.486, 9.611, 6.039], [4.867, 2.955, 9.344], [1.871, 1.596, 11.31], [5.905, 2.01, 10.193], [7.116, 10.46, 11.594], [7.993, 0.663, 5.898], [10.472, 0.589, 6.282], [8.596, 8.468, 5.625], [5.785, 0.519, 10.808], [7.363, 6.091, 9.978], [9.773, 7.464, 6.181], [3.448, 8.718, 5.137], [9.188, 4.302, 8.31], [1.83, 3.332, 10.546], [3.411, 1.947, 6.796], [7.937, 6.274, 11.462], [0.634, 7.739, 5.291], [3.106, 5.829, 9.655], [2.069, 1.305, 7.454], [10.202, 1.452, 13.831], [2.33, 9.556, 11.391], [8.284, 9.34, 11.335], [1.889, 8.073, 10.934], [8.92, 2.62, 10.618], [2.666, 6.396, 6.089], [0.243, 10.16, 8.678], [8.654, 9.097, 9.77], [4.536, 5.835, 10.441], [4.99, 5.745, 14.024], [9.349, 5.873, 6.108], [5.626, 9.872, 9.706], [2.869, 0.463, 12.008], [0.381, 8.085, 10.346], [8.902, 1.745, 8.176], [5.726, 4.322, 8.912], [9.834, 4.478, 6.822], [6.929, 5.407, 12.34], [10.149, 4.649, 12.585], [1.91, 4.995, 10.321], [1.863, 9.152, 6.977], [10.144, 7.732, 7.758], [6.03, 9.548, 5.266], [9.42, 3.087, 6.016], [0.948, 4.583, 6.971], [9.185, 1.55, 6.576], [3.348, 5.159, 8.154], [5.84, 5.906, 9.465], [7.209, 9.273, 7.602], [2.166, 7.961, 5.863], [9.108, 3.675, 13.372], [10.091, 8.722, 9.081], [9.422, 5.623, 11.532], [1.078, 0.036, 7.338], [4.611, 9.432, 7.446], [5.838, 8.989, 8.4], [5.655, 7.423, 8.789], [10.247, 0.203, 16.084], [5.445, 3.815, 16.444], [2.392, 4.103, 23.632], [6.453, 4.29, 19.971], [4.295, 9.308, 18.155], [4.831, 0.594, 23.682], [0.904, 0.55, 17.624], [6.601, 1.457, 17.089], [2.427, 2.356, 21.675], [9.18, 4.359, 19.118], [2.391, 0.602, 23.628], [7.643, 7.597, 23.632], [3.629, 7.58, 19.747], [6.268, 4.097, 22.158], [1.02, 4.099, 22.156], [8.936, 5.846, 23.256], [1.226, 6.021, 17.913], [8.319, 0.25, 16.826], [6.855, 6.063, 17.89], [2.46, 5.828, 19.506], [9.486, 6.843, 16.863], [4.833, 4.096, 23.682], [6.268, 0.595, 22.159], [10.081, 0.598, 23.684], [4.059, 5.801, 17.934], [2.429, 9.347, 21.674], [2.51, 0.667, 16.454], [10.084, 4.098, 23.682], [8.235, 9.168, 15.387], [1.104, 7.326, 20.096], [10.4, 2.35, 21.866], [4.955, 1.288, 15.06], [1.2, 4.022, 20.096], [8.935, 9.345, 23.258], [10.405, 9.351, 21.868], [5.152, 2.345, 21.869], [7.863, 9.168, 19.622], [2.707, 3.12, 14.991], [7.678, 5.848, 21.673], [10.403, 5.848, 21.863], [4.447, 2.295, 18.433], [5.205, 4.172, 18.443], [6.454, 7.682, 19.929], [10.192, 2.706, 19.45], [8.934, 2.347, 23.259], [5.153, 9.344, 21.866], [7.679, 9.342, 21.675], [7.643, 4.1, 23.629], [2.393, 7.596, 23.626], [7.591, 7.306, 16.048], [2.429, 5.844, 21.67], [10.58, 7.74, 18.433], [1.613, 9.265, 18.473], [5.153, 5.845, 21.866], [1.017, 0.601, 22.159], [6.548, 0.355, 20.003], [0.964, 1.003, 20.004], [3.603, 0.429, 19.83], [5.368, 0.483, 18.431], [2.736, 2.358, 19.638], [10.085, 7.596, 23.678], [9.013, 7.425, 19.664], [1.02, 7.597, 22.154], [6.271, 7.595, 22.159], [3.684, 5.845, 23.254], [3.683, 2.347, 23.257], [4.833, 7.595, 23.682], [7.902, 5.712, 19.575], [3.684, 9.344, 23.256], [7.677, 2.346, 21.676], [7.64, 0.596, 23.629], [5.219, 7.48, 18.148], [0.75, 8.337, 14.52], [3.188, 1.446, 15.036], [6.934, 9.49, 17.86], [8.054, 1.848, 15.229], [1.438, 6.937, 13.851], [10.229, 1.578, 11.758], [7.56, 5.862, 14.788], [6.225, 2.438, 15.516], [0.68, 2.858, 9.428], [9.454, 9.508, 18.31], [1.342, 2.513, 18.124], [10.808, 5.302, 16.141], [2.191, 6.112, 15.232], [5.692, 7.699, 16.281], [3.823, 4.783, 15.296], [9.938, 9.823, 14.213], [6.404, 3.487, 14.08], [2.622, 0.536, 13.616], [9.367, 1.502, 18.132], [3.026, 9.25, 19.59], [3.678, 4.181, 19.803], [10.094, 3.444, 15.82]]}, "run_times": ["melt and quench of 2 cells with the learned potential PET-MAD, 64 runs (166 atoms): 2,093 to 8,731 s each on 4 vCPUs (AMD EPYC, Intel Xeon).", "r²SCAN relaxation, 128 runs (166 atoms): 123 to 1,197 s each on 16 vCPUs (AMD EPYC, Intel Xeon).", "HSE06 single point, 4 runs (166 atoms): 577 to 977 s each on 16 vCPUs (AMD EPYC, Intel Xeon)."]}